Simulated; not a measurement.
{"formula": "LiBO2", "space_group": "I-42d", "property": "lattice thermal conductivity", "of": {"temperature_K": 600}, "method": {"name": "the phonons' Boltzmann equation with three-phonon, four-phonon and isotope scattering, and wave-like tunnelling between branches, on forces from r²SCAN", "program": "The DFT code, phono3py 4.13 and FourPhonon 1.3, with our own scripts for the force constants", "known_error": "In our test of r²SCAN near 300 K on 44 crystals that are bonded in three dimensions, it lay typically 13% above single crystals' measured values and 50% above polycrystals', and one in ten was off by a factor of 2."}, "notes": ["The crystal is taken as perfectly ordered, and any mixing of its elements on one kind of site, as in a solid solution, would usually lower the conductivity, and greatly if their masses differ widely.", "The conductivity is a mean over directions, for the perfect lattice as it is at 0 K, whether or not that survives to this temperature.", "The force constants were fitted to the forces in 140 randomly displaced supercells, with Born charges found by perturbation theory with r²SCAN.", "The strongest bonds set the cubic forces' share, which says little of a loosely held atom.", "The carriers' medians are weighted by the heat that each mode carries, and that of the free path needn't be the product of the other two. These medians follow whichever modes still carry the heat, so more scattering can raise them.", "Branches are counted from the lowest at each wavevector.", "The phonons' mesh has 1,134 wavevectors, and a listed mode's share of the heat is that of all its equivalent wavevectors together. The modes nearest Γ also stand for the longer waves that the mesh misses, so their shares, and those of the lowest frequencies, depend on the mesh.", "Tunnelling between branches is in the conductivity, and is left out of the shares of the heat and of the medians.", "The grains' walls are taken to scatter every phonon. The values by axis within one grain have the bulk crystal's tunnelling.", "Wavevectors q are in the reciprocal axes of the conventional cell.", "The remaining notes are on the crystal's structure and ground state.", "The measured crystal that matches it was made under high pressure, and may be only metastable at normal pressure.", "The gap in r²SCAN is typically 20 to 30% too narrow, by our tests."], "values": {"conductivity_W_per_m_K": 15, "conductivity_by_axis_W_per_m_K": {"a": 15, "b": 15, "c": 16}, "isotopically_pure_conductivity_W_per_m_K": 16, "conductivity_in_100_nm_grains_W_per_m_K": 11, "conductivity_by_axis_within_one_100_nm_grain_W_per_m_K": {"a": 11, "b": 11, "c": 12}, "frequency_below_which_heat_is_carried_in_100_nm_grains_cm-1": {"50%": 189, "90%": 611}, "percent_of_heat_by_the_lowest_three_branches_in_100_nm_grains": 72, "lattice_thermal_diffusivity_mm2_per_s": 3.2, "isochoric_heat_capacity_MJ_per_m3_K": 4.78, "heat_carriers": {"median_free_path_nm": 23, "median_speed_km_per_s": 6.1, "median_lifetime_ps": 3.2, "percent_of_heat_capacity_that_carries_half_the_heat": 0.97}, "frequency_below_which_heat_is_carried_cm-1": {"50%": 151, "90%": 475}, "percent_of_heat_by_frequency_cm-1": {"0 to 100": 29, "100 to 200": 37, "200 to 300": 14, "300 to 400": 7, "400 to 500": 4, "500 to 600": 2, "600 to 700": 3, "over 700": 5}, "percent_of_heat_by_branch": {"1": 27, "2": 29, "3": 23, "4": 3, "5": 3, "6": 2, "7 to 24": 13}, "modes_that_carry_the_most_heat": [{"branch": 3, "at": "q = (1/9, 0, 1/7)", "equivalent_wavevectors": 8, "frequency_cm-1": 132, "speed_km_per_s": 11, "lifetime_ps": 5.4, "percent_of_heat": 3.7}, {"branch": 3, "at": "q = (0, 0, 1/7)", "equivalent_wavevectors": 2, "frequency_cm-1": 70, "speed_km_per_s": 9.5, "lifetime_ps": 30, "percent_of_heat": 3.6}, {"branch": 2, "at": "q = (1/9, 0, 0)", "equivalent_wavevectors": 4, "frequency_cm-1": 66, "speed_km_per_s": 7.5, "lifetime_ps": 18, "percent_of_heat": 3.5}, {"branch": 1, "at": "q = (1/9, 0, 0)", "equivalent_wavevectors": 4, "frequency_cm-1": 43, "speed_km_per_s": 5.0, "lifetime_ps": 36, "percent_of_heat": 3.1}, {"branch": 3, "at": "q = (1/9, 0, 0)", "equivalent_wavevectors": 4, "frequency_cm-1": 97, "speed_km_per_s": 11, "lifetime_ps": 6.9, "percent_of_heat": 2.8}, {"branch": 2, "at": "q = (1/9, 0, 1/7)", "equivalent_wavevectors": 8, "frequency_cm-1": 78, "speed_km_per_s": 6.9, "lifetime_ps": 10, "percent_of_heat": 2.7}, {"branch": 2, "at": "q = (1/9, 1/9, 1/7)", "equivalent_wavevectors": 8, "frequency_cm-1": 105, "speed_km_per_s": 7.1, "lifetime_ps": 11, "percent_of_heat": 2.7}, {"branch": 1, "at": "q = (1/9, 1/9, 0)", "equivalent_wavevectors": 4, "frequency_cm-1": 90, "speed_km_per_s": 7.0, "lifetime_ps": 16, "percent_of_heat": 2.3}], "heat_capacity_weighted_anharmonic_linewidth_percent_of_frequency": 2.0, "cubic_forces_at_classical_thermal_displacements_percent_of_harmonic": 16, "four_phonon_percent_of_heat_carrying_phonons_scattering": 8, "tunnelling_percent_of_conductivity": 6}, "structure": {"cell": {"a": 4.177, "c": 6.535}, "sites": [["Li", "4a", 0, 0, 0], ["B", "4b", 0, 0, 0.5], ["O", "8d", 0.3412, 0.25, 0.125]], "relaxed_in": "r²SCAN", "starting_structure": "a measured one from the Crystallography Open Database"}, "ground_state": {"method": "r²SCAN", "program": "dft", "energy_above_hull_meV_per_atom": 0, "magnetic_order": "none"}, "notes_on_the_results": {"notes": ["The conductivity would be 10% higher without four-phonon scattering, and unchanged in the relaxation-time approximation.", "Our own correction for the longest sound waves, which phono3py's mesh samples poorly, gives 12% of the conductivity.", "Tunnelling isn't calculated again for the mean values without four-phonon scattering, with one isotope of each element and in grains, but is held at 0.95 W/(m K).", "By the fitted force constants, the lowest optical mode at Γ is 308 cm⁻¹, moving the atoms mostly along c, with 86% of its kinetic energy on Li and 13% on O; and the lowest mode of the waves that double the cell, at q = (1/2, 0, 1/2), is 160 cm⁻¹, with 68% of its kinetic energy on O, 16% on Li and 15% on B.", "A separate calculation of its harmonic spectrum, by frozen waves, found no imaginary mode at its own wavevectors."]}, "run_times": {"this_property": ["Drawing of randomly displaced supercells: 1 s on 4 vCPUs (AMD EPYC).", "r²SCAN single point, 144 runs: from 5 s (24 atoms, 18 k-points) to 14 s (40 atoms, 18 k-points) on 4 vCPUs (AMD EPYC), summing to 20 min.", "r²SCAN DFPT permittivity and Born charges with their ground state (8 atoms, 144 k-points, further k-points of its own for the field's response): 8 s on 4 vCPUs (AMD EPYC).", "phono3py and FourPhonon, phonon Boltzmann transport with three-phonon scattering and randomly sampled four-phonon processes, after a fit of force constants to given forces (8 atoms, 1,134 three-phonon q-points): 2.6 min on 16 vCPUs (AMD EPYC).", "Together these used 2.0 vCPU-hours."]}}